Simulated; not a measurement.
{"material": "amorphous SiO₂/largely crystalline HfO₂ with an oxide layer of 50% Be and 50% Y", "family": "dipole layers between amorphous silica and largely crystalline hafnia", "design": {"dopant": "Be", "codopant": "Y", "share": 50}, "added_cations_1e14_per_cm2": {"Be": 3.63, "Y": 3.63}, "method": "Learned potentials made this structure. NEP89 quenched the two films, and PET-MAD relaxed them, and then, with every mass set to 25 u, melted the middle of the stack at 5000 K, held it at 3200 K for 4.5 ps, cooled it to 1400 K in 9 ps and then to 100 K, and relaxed it. r²SCAN at 500 eV (PAW, Γ point, dipole correction) then relaxed it for up to 12 steps, towards 0.12 eV/Å. Atoms tagged 0 stayed where the potentials put them, and those tagged 2 moved as one body. The undoped stacks' and crystalline oxides' values were calculated beforehand in the DFT code, with the same PAW files. A threshold shift is the vacuum step of a blank, which is the same stack with a layer of HfO₂, less this stack's.", "check_against_measurements": "This method missed its check: for six elements, differences between mean shifts were 0.32 V off, where 0.25 was allowed and predicting no change gives 0.44. That supports a large change's direction, and not its size. The other quantities are unchecked. No measured shift was compared for Be. Measured with Y alone, in other stacks: −0.14 V for 0.1 nm of its oxide, and −0.22 V for 0.7 nm (Zheng et al., IEEE Transactions on Electron Devices, 2022).", "limits": "There is no silicon channel, gate metal or fixed charge, and the layer was put at the interface by hand. The potentials have no explicit long-range electrostatics. PET-MAD's energies favour large dipoles more than r²SCAN's do, so it probably exaggerates differences between layers. The slab's free faces can set its gap. The melt's height is fixed by an assumed volume for each oxide, which the added thickness mostly repeats.", "note": "This is one small glass. Its step scatters from glass to glass by 0.6 to 1.2 V, depending on the layer, so only the mean of many is a prediction. A state's shares are as the DFT code divides it among the atoms, and another division would give other shares.", "zero_of_the_shifts": "The blank only adds HfO₂ to HfO₂, which should shift nothing, yet its vacuum step lies 0.26 ± 0.05 V from that of the stack with no layer, for an unknown cause. So the zero of these shifts is unsure by about that much, and those from the blank were mostly more negative than the measured ones. This layer's mean shift is negative from the blank and positive from the stack with no layer, so the calculation doesn't show which way it moves a threshold.", "threshold_shift_of_all_cells_V": {"mean": -0.148, "standard_error": 0.07, "cells": 128, "mean_from_the_stack_with_no_layer": 0.117}, "r2SCAN": {"vacuum_step_hafnia_less_silica_eV": -1.753, "slab_gap_eV": 4.036, "highest_filled_state_shares": {"Si": 0.02, "O": 0.95, "Hf": 0.01, "Be": 0.0, "Y": 0.02}, "lowest_empty_state_shares": {"Si": 0.0, "O": 0.39, "Hf": 0.61, "Be": 0.0, "Y": 0.0}, "threshold_shift_V": -0.031, "largest_force_left_eV_per_angstrom": 0.082, "dopants": {"Be": {"effective_coordination_number": 2.98, "oxygen_bond_angstrom": 1.551, "share_of_its_oxygens_on_Si": 0.08, "share_of_its_oxygens_on_Hf": 0.92}, "Y": {"effective_coordination_number": 4.93, "oxygen_bond_angstrom": 2.239, "share_of_its_oxygens_on_Si": 0.45, "share_of_its_oxygens_on_Hf": 0.6}}, "Si_O_Si_bridges": 43, "oxygens_on_one_Si": 10, "O_O_bonds": 0}, "structure_from_the_learned_potentials": {"cell_angstrom": [10.5, 10.5, 29.0], "elements": "Si Si Si O O Si O Si O O O O O Si O Si O Si O O O Si O O Si O O O O O Si Si Si O Si Si O Si O O O O Si O Si O O O O O Si Si O O O Si Si O O O Si O O Si O O O O O O O O O O Hf O Hf Hf Hf O O Hf O O O O O O Hf Hf O Hf Hf O O Hf Hf O O Hf Hf Hf O O O Hf O Hf O Hf Hf O O O O O Hf O O Hf O O O O O O O O O O Hf O O O O O Hf O O Hf O O O Hf O O Be O Y Y Be O Y Be O O O Y O O Be O", "tags": "011111111000010101011101111100100011001111100111110000000001000010010111211122221121122112212122121221212111221211121122111121211211222121222221111111111111111111", "positions_angstrom": [[6.223, 4.49, 6.805], [6.055, 3.996, 9.871], [9.635, 2.129, 11.28], [4.496, 3.188, 12.381], [2.058, 4.226, 16.345], [1.322, 5.688, 11.142], [0.935, 4.879, 9.788], [9.492, 7.046, 12.458], [10.496, 5.807, 12.091], [4.187, 0.811, 6.154], [7.568, 8.087, 6.256], [6.368, 3.982, 8.333], [7.666, 4.291, 6.057], [2.678, 8.626, 14.853], [9.73, 7.758, 7.737], [5.167, 1.896, 11.617], [4.166, 2.169, 8.349], [10.211, 2.099, 13.997], [9.373, 4.705, 7.992], [0.682, 1.606, 11.092], [2.726, 1.341, 12.975], [1.493, 0.712, 12.219], [4.89, 8.663, 6.61], [6.715, 1.49, 17.63], [7.381, 0.056, 11.988], [7.089, 4.906, 10.704], [7.802, 9.744, 13.312], [6.691, 9.558, 10.872], [3.679, 10.112, 8.448], [10.27, 10.38, 7.465], [6.931, 9.45, 9.26], [9.988, 9.17, 8.479], [6.169, 7.696, 7.065], [6.127, 0.39, 8.63], [6.836, 5.573, 12.159], [4.15, 4.714, 11.739], [9.416, 6.224, 5.708], [9.2, 7.764, 6.202], [9.426, 3.186, 10.091], [2.568, 4.974, 11.902], [1.761, 9.751, 11.574], [8.537, 0.918, 11.261], [1.059, 8.592, 10.718], [8.571, 9.499, 9.156], [10.389, 3.931, 9.004], [9.456, 7.358, 14.077], [9.435, 2.805, 12.754], [5.196, 5.894, 12.205], [1.838, 7.18, 10.748], [6.081, 0.941, 12.577], [9.216, 4.729, 6.361], [3.746, 9.859, 6.828], [6.428, 7.874, 8.689], [5.076, 3.48, 6.2], [2.205, 9.547, 6.287], [0.645, 10.102, 6.132], [0.906, 2.618, 6.462], [0.977, 9.071, 9.099], [0.717, 1.18, 5.66], [4.527, 4.504, 10.163], [3.995, 2.358, 6.728], [5.842, 6.102, 6.767], [2.51, 2.918, 6.336], [4.596, 0.791, 9.111], [6.198, 2.512, 10.516], [0.59, 2.769, 8.082], [10.373, 3.712, 5.785], [4.24, 0.937, 10.68], [10.183, 8.895, 5.436], [2.274, 7.073, 14.598], [7.022, 4.63, 13.444], [4.882, 5.306, 16.78], [9.88, 4.664, 21.741], [5.409, 2.585, 15.441], [8.14, 4.693, 18.11], [3.517, 3.827, 18.72], [1.131, 0.53, 22.034], [6.38, 8.438, 23.131], [2.876, 3.191, 23.134], [6.38, 9.912, 21.742], [8.36, 3.261, 19.577], [9.898, 1.956, 19.35], [6.379, 1.939, 21.549], [3.083, 9.189, 19.011], [5.664, 10.433, 16.005], [4.628, 1.895, 23.506], [1.13, 1.9, 23.506], [4.726, 1.166, 19.84], [6.537, 2.22, 19.476], [9.88, 3.193, 23.134], [2.881, 9.914, 21.748], [3.123, 5.84, 15.877], [6.377, 3.19, 23.133], [6.184, 4.049, 18.627], [1.13, 7.148, 23.507], [9.883, 8.442, 23.135], [4.287, 9.888, 17.497], [2.88, 1.942, 21.548], [8.106, 5.927, 19.921], [4.629, 0.528, 22.033], [4.627, 5.776, 22.027], [8.053, 6.84, 15.718], [6.383, 7.188, 21.544], [4.624, 6.462, 19.714], [8.126, 1.895, 23.505], [9.816, 7.208, 19.472], [7.768, 4.763, 16.081], [2.94, 2.037, 19.282], [8.131, 7.145, 23.5], [1.129, 5.781, 22.031], [6.508, 7.344, 19.356], [1.126, 4.342, 23.56], [9.309, 1.517, 15.228], [2.306, 6.357, 17.708], [1.101, 3.103, 19.358], [4.628, 4.336, 23.555], [1.1, 4.631, 18.042], [9.907, 5.9, 17.876], [9.886, 1.944, 21.55], [2.88, 8.44, 23.133], [3.992, 4.684, 14.432], [7.26, 6.631, 17.652], [8.299, 8.485, 19.413], [8.08, 0.778, 19.895], [8.128, 4.337, 23.556], [1.129, 5.91, 19.915], [9.882, 9.914, 21.747], [3.66, 8.48, 16.243], [9.83, 3.324, 17.498], [6.379, 4.662, 21.741], [2.725, 7.234, 19.418], [0.821, 8.455, 19.305], [4.631, 7.143, 23.5], [2.878, 7.191, 21.547], [9.89, 7.194, 21.548], [5.841, 9.036, 18.503], [8.128, 5.776, 22.029], [10.11, 8.293, 11.532], [2.876, 4.664, 21.745], [8.129, 0.526, 22.034], [4.632, 9.585, 23.558], [8.128, 9.586, 23.559], [1.132, 9.59, 23.564], [5.92, 4.462, 15.123], [0.206, 0.626, 13.309], [3.741, 9.17, 13.774], [9.645, 1.974, 16.674], [1.219, 0.613, 19.842], [9.799, 9.57, 14.658], [7.851, 10.047, 17.924], [1.622, 9.734, 19.286], [9.694, 0.814, 17.706], [3.052, 2.677, 14.65], [5.971, 1.438, 16.271], [6.378, 7.062, 14.86], [8.484, 8.75, 16.228], [1.362, 9.48, 15.172], [5.759, 9.11, 14.28], [7.918, 6.796, 12.116], [0.95, 2.904, 14.506], [4.779, 4.536, 18.146], [3.214, 1.087, 17.522]]}, "structure_after_r2SCAN": {"cell_angstrom": [10.5, 10.5, 29.0], "elements": "Si Si Si O O Si O Si O O O O O Si O Si O Si O O O Si O O Si O O O O O Si Si Si O Si Si O Si O O O O Si O Si O O O O O Si Si O O O Si Si O O O Si O O Si O O O O O O O O O O Hf O Hf Hf Hf O O Hf O O O O O O Hf Hf O Hf Hf O O Hf Hf O O Hf Hf Hf O O O Hf O Hf O Hf Hf O O O O O Hf O O Hf O O O O O O O O O O Hf O O O O O Hf O O Hf O O O Hf O O Be O Y Y Be O Y Be O O O Y O O Be O", "tags": "011111111000010101011101111100100011001111100111110000000001000010010111211122221121122112212122121221212111221211121122111121211211222121222221111111111111111111", "positions_angstrom": [[6.223, 4.49, 6.805], [6.133, 4.034, 9.876], [9.751, 2.135, 11.286], [4.591, 3.22, 12.381], [2.378, 4.265, 16.293], [1.418, 5.692, 11.094], [0.986, 4.861, 9.765], [9.616, 7.062, 12.427], [10.598, 5.82, 12.048], [4.187, 0.811, 6.154], [7.568, 8.087, 6.256], [6.368, 3.982, 8.333], [7.666, 4.291, 6.057], [2.918, 8.637, 14.793], [9.73, 7.758, 7.737], [5.259, 1.92, 11.609], [4.166, 2.169, 8.349], [10.415, 2.133, 13.992], [9.373, 4.705, 7.992], [0.805, 1.634, 11.067], [2.892, 1.35, 12.932], [1.651, 0.739, 12.169], [4.89, 8.663, 6.61], [7.042, 1.5, 17.598], [7.484, 0.079, 11.969], [7.192, 4.967, 10.65], [7.95, 9.77, 13.284], [6.748, 9.582, 10.881], [3.679, 10.112, 8.448], [10.27, 10.38, 7.465], [6.934, 9.454, 9.261], [9.988, 9.17, 8.479], [6.169, 7.696, 7.065], [6.127, 0.39, 8.63], [6.965, 5.615, 12.116], [4.263, 4.767, 11.762], [9.416, 6.224, 5.708], [9.2, 7.764, 6.202], [9.469, 3.197, 10.118], [2.672, 5.02, 11.89], [1.887, 9.768, 11.524], [8.658, 0.924, 11.255], [1.147, 8.61, 10.694], [8.571, 9.499, 9.156], [10.389, 3.931, 9.004], [9.641, 7.366, 14.04], [9.597, 2.814, 12.764], [5.332, 5.945, 12.192], [1.909, 7.188, 10.685], [6.203, 0.984, 12.56], [9.216, 4.729, 6.361], [3.746, 9.859, 6.828], [6.428, 7.874, 8.689], [5.076, 3.48, 6.2], [2.205, 9.547, 6.287], [0.645, 10.102, 6.132], [0.906, 2.618, 6.462], [0.977, 9.071, 9.099], [0.717, 1.18, 5.66], [4.615, 4.546, 10.186], [3.995, 2.358, 6.728], [5.842, 6.102, 6.767], [2.51, 2.918, 6.336], [4.596, 0.791, 9.111], [6.286, 2.555, 10.522], [0.59, 2.769, 8.082], [10.373, 3.712, 5.785], [4.315, 0.964, 10.685], [10.183, 8.895, 5.436], [2.555, 7.072, 14.562], [7.198, 4.65, 13.374], [5.212, 5.338, 16.761], [10.278, 4.719, 21.721], [5.684, 2.61, 15.44], [8.51, 4.721, 18.084], [3.878, 3.86, 18.683], [1.529, 0.584, 22.014], [6.778, 8.493, 23.111], [3.274, 3.246, 23.113], [6.778, 9.967, 21.722], [8.735, 3.295, 19.549], [10.273, 1.986, 19.323], [6.777, 1.994, 21.528], [3.47, 9.203, 18.98], [5.967, 10.464, 15.944], [5.026, 1.95, 23.486], [1.528, 1.955, 23.486], [5.108, 1.214, 19.837], [6.916, 2.245, 19.447], [10.277, 3.248, 23.114], [3.279, 9.969, 21.728], [3.453, 5.882, 15.85], [6.774, 3.245, 23.113], [6.552, 4.075, 18.602], [1.528, 7.203, 23.487], [10.281, 8.497, 23.115], [4.631, 9.904, 17.444], [3.278, 1.997, 21.528], [8.502, 5.966, 19.901], [5.027, 0.583, 22.013], [5.025, 5.831, 22.007], [8.327, 6.867, 15.7], [6.781, 7.243, 21.524], [5.011, 6.487, 19.707], [8.523, 1.95, 23.484], [10.203, 7.245, 19.452], [8.089, 4.794, 16.044], [3.319, 2.072, 19.266], [8.528, 7.2, 23.48], [1.527, 5.836, 22.01], [6.885, 7.39, 19.335], [1.524, 4.397, 23.54], [9.546, 1.547, 15.24], [2.676, 6.39, 17.691], [1.476, 3.128, 19.327], [5.026, 4.391, 23.534], [1.469, 4.659, 18.016], [10.28, 5.932, 17.862], [10.284, 1.999, 21.53], [3.278, 8.495, 23.113], [4.304, 4.737, 14.401], [7.605, 6.637, 17.647], [8.684, 8.516, 19.363], [8.459, 0.818, 19.871], [8.526, 4.392, 23.536], [1.513, 5.94, 19.897], [10.28, 9.969, 21.726], [3.947, 8.53, 16.169], [10.188, 3.347, 17.469], [6.777, 4.716, 21.721], [3.11, 7.256, 19.4], [1.214, 8.489, 19.318], [5.029, 7.198, 23.48], [3.276, 7.246, 21.526], [10.288, 7.249, 21.527], [6.202, 9.051, 18.445], [8.526, 5.831, 22.009], [10.226, 8.334, 11.55], [3.274, 4.719, 21.725], [8.527, 0.581, 22.013], [5.03, 9.64, 23.538], [8.526, 9.641, 23.539], [1.53, 9.645, 23.543], [6.222, 4.471, 15.12], [0.395, 0.664, 13.289], [3.958, 9.197, 13.702], [9.98, 1.996, 16.658], [1.621, 0.642, 19.82], [10.01, 9.581, 14.586], [8.214, 10.079, 17.892], [2.024, 9.758, 19.277], [10.067, 0.836, 17.686], [3.291, 2.748, 14.56], [6.274, 1.46, 16.241], [6.635, 7.064, 14.871], [8.777, 8.769, 16.204], [1.574, 9.446, 15.101], [5.964, 9.09, 14.253], [8.04, 6.845, 12.093], [1.171, 2.934, 14.473], [5.145, 4.56, 18.117], [3.583, 1.102, 17.519]]}, "run_times": ["melt and quench of 2 cells with the learned potential PET-MAD, 64 runs (162 atoms): 2,547 to 5,842 s each on 4 vCPUs (AMD EPYC, Intel Xeon).", "r²SCAN relaxation, 128 runs (162 atoms): 96 to 943 s each on 16 vCPUs (AMD EPYC, Intel Xeon).", "HSE06 single point, 4 runs (162 atoms): 410 to 901 s each on 16 vCPUs (AMD EPYC, Intel Xeon)."]}